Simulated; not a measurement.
{"property": "adsorption energy", "adsorbate": "BCl3", "adsorbate_name": "boron trichloride", "adsorbate_formula": "BCl3", "surface": "bare Cu(111)", "series": ["Adsorption of chlorinating gases on bare Cu(111), changing the gas", "Adsorption of compounds of B on bare Cu(111), changing the ligands", "Adsorption of the compounds MCl3 on bare Cu(111), changing the central atom M", "Adsorption of BCl3 on the close-packed faces of bare metals, changing the metal", "Adsorption of BCl3 on bare Cu, changing the face", "Adsorption of BCl3 on the metals, nitrides and oxides that meet in selective deposition, changing the surface"], "definition": "The energy of the slab with one adsorbate, less those of the relaxed clean slab and the free adsorbate, so that a negative one means binding. It has no zero-point, thermal or spin–orbit term.", "method": "Plane-wave PAW DFT, with a dipole correction and Gaussian smearing of 0.2 eV, extrapolated to none. r²SCAN+rVV10 relaxed the slabs at a cutoff of 570 eV with a shifted 2×2 mesh, and their energies are single points with a shifted 4×4 mesh. rev-vdW-DF2 and vdW-DF2 each relaxed the lowest structure and its references again, with no search of its own (so a looser form may be lower in it) and with the slab scaled to its own lattice, at 510 eV (570 for vdW-DF2). The free adsorbate is in a box, at Γ with 0.01 eV of smearing. The DFT code's cutoffs are the middle of a smooth edge, and its single points have its search for lower electronic states. The slab's runs have no spin.", "slab": "The slab was cut from the bulk crystal, with 4 atomic layers. The lowest 2 are held at the bulk's places. Its cell has 64 Cu, and one adsorbate on one side, which is 1.14 per nm².", "search": "The learned potential PET-MAD with D3 and another learned potential proposed poses from 208 starts and 48 further moves. DFT took a few steps in 10 trials, and went on to relax 4. The search was for the whole molecule, and didn't look for its reactions, whose products may lie much lower. Starts were put in contact, so a barrier may lie between the gas and a structure here.", "known_errors": "Against 16 measured energies of NH₃ and small organic molecules on Cu, Ag, Au and Pt, r²SCAN+rVV10 failed our check. It missed them by 0.22 eV on average (31% of their mean), always binding too strongly, and changes between like cases by 0.22 eV (42%). The other methods' errors in the energies were 11% in rev-vdW-DF2, 34% in vdW-DF2 and 55% in RPBE (4 cases). None of those adsorbates had B or Cl. Against the RPA on its own structures, on Cu, Ru, Mo and TiN, r²SCAN+rVV10 bound molecules more strongly by 0.42 eV on average (44%, in 38 cases), and atoms and radicals by 0.45 eV (12%, in 17). rev-vdW-DF2 did so by 21% and 13%. In 70 random cases, two searches that were at least as thorough as this one differed by over 0.05 eV in five (by up to 1.2 eV, or about 50%), and in a sixth only one of them found a minimum with the molecule whole. So a lower structure is missed in a few per cent or more. In 25 cases, 1.3 to 2 times the area moved the energy by 0.02 eV on average (1%), and 0.19 at most. On ten metallic faces two more held layers moved CO's and O's energies by 0.06 eV on average (2%), and by 0.13 at most.", "adsorption_energy_eV": {"r²SCAN+rVV10": -0.73, "rev-vdW-DF2": -0.41, "vdW-DF2": -0.33}, "agreement": "The 3 functionals agree on the sign. They span 0.40 eV, or 55% of r²SCAN+rVV10's value.", "log10_of_the_desorption_rate_per_s": {"about": "Only an estimate, which takes the binding energy for the barrier. Its prefactor of 1e16 per second is assumed, and could be off by two or three powers of ten. Each 0.1 eV of error in the energy is about another, and r²SCAN+rVV10 mostly binds too strongly, so the true rate is probably higher, and may lie outside the range. A reaction may come first.", "150 °C": {"r²SCAN+rVV10": 7, "range_over_the_functionals": [7, 12]}, "300 °C": {"r²SCAN+rVV10": 10, "range_over_the_functionals": [10, 13]}}, "in_r²SCAN+rVV10": {"geometry": {"about": "A bond here is a distance within 0.4 Å of the sum of two covalent radii, or 0.3 Å with H.", "binding": "3 of its Cl are each bonded to 1 Cu of the surface; its B is bonded to 3 Cu of the surface.", "bonds_to_the_surface": {"adsorbate Cl (which had bonds to 1 B) to surface Cu": {"ang": [2.45, 2.45, 2.46], "bond_index_ICOBI": [0.08, 0.08, 0.08]}, "adsorbate B (which had bonds to 3 Cl) to surface Cu": {"ang": [2.31, 2.31, 2.32], "bond_index_ICOBI": [0.21, 0.21, 0.21]}}, "height_of_its_lowest_B_over_the_outermost_Cu_ang": 1.9, "its_most_changed_bonds_free_and_adsorbed_ang": {"B–Cl": [[1.739, 1.868], [1.739, 1.867], [1.739, 1.866]]}, "angles_free_and_adsorbed_deg": {"at its bonded B": [[120.0, 120.0, 120.0], [109.2, 109.2, 109.7]]}, "largest_move_in_the_slab_but_for_H_ang": {"Cu": 0.1}, "shortest_distance_to_its_periodic_images_ang": 7.02}, "parts_of_the_energy_eV": {"straining_the_slab": 0.09, "straining_the_adsorbate": 1.7, "joining_the_two_in_those_shapes": -2.52}, "rVV10's_term_within_the_whole_eV": -0.48, "bader_charges_e": {"net_on_the_adsorbate's_atoms": -0.6, "at_its_closest_bonds_before_and_after": {"adsorbate Cl (which had bonds to 1 B)": [-0.71, -0.66], "adsorbate B (which had bonds to 3 Cl)": [2.12, 1.38], "surface Cu": [-0.03, 0.12]}}, "dipole_of_the_free_adsorbate_debye": 0.0, "work_function_clean_and_covered_eV": [4.93, 4.9], "d_band_centre_of_the_clean_site_from_the_fermi_level_eV": {"Cu": -2.6}, "vibrations": {"about": "Harmonic and unscaled. The slab is fixed but for atoms bonded to the adsorbate (unless 6.5 or more times as heavy as their partner), so some modes are partly the slab's. The zero-point change is with all of it fixed. The adsorbed list has only modes with over 12% of their kinetic energy on the adsorbate. Modes against the surface are rough, and those under 100 cm⁻¹ aren't listed.", "free_per_cm": [956, 953, 471, 455, 254, 254], "adsorbed_per_cm": [631, 625, 462, 333, 219, 219, 218, 187, 157, 156, 108, 106, 105], "change_of_zero_point_energy_on_adsorption_eV": -0.02}, "other_relaxed_structures": [{"binding": "Its B is bonded to 1 Cu of the surface; 3 of its Cl are each bonded to 1 Cu of the surface.", "closest_bonds": ["adsorbate B (which had bonds to 3 Cl) to surface Cu, 2.04 Å", "adsorbate Cl (which had bonds to 1 B) to surface Cu, 2.54 Å"], "energy_from_the_same_zero_eV": -0.53}, {"binding": "No atom of it is within bonding distance of the surface, and it has no ordinary hydrogen bond.", "energy_from_the_same_zero_eV": -0.48}], "structure": {"about": "In Å, from the slab's nearest atom, with z along the outward normal.", "cell_ang": [[10.07, 0.0, 0.0], [-5.035, 8.721, 0.0], [0.0, 0.0, 27.0]], "adsorbate": ["B -0.01 -1.44 1.80", "Cl 0.00 0.31 2.43", "Cl -1.53 -2.33 2.43", "Cl 1.52 -2.32 2.43"], "nearest_atoms_of_the_slab": ["Cu 0.00 0.00 0.00", "Cu -1.26 -2.18 0.00", "Cu 1.25 -2.17 -0.01", "Cu 1.27 2.20 -0.12", "Cu -1.27 2.20 -0.12", "Cu -3.79 -2.18 -0.12", "Cu -2.53 -4.37 -0.12", "Cu 3.79 -2.18 -0.12", "Cu 2.53 -4.37 -0.12", "Cu -2.56 0.03 -0.13", "Cu 2.56 0.02 -0.13", "Cu 0.00 -4.40 -0.13", "Cu 0.01 -1.46 -2.07"]}}, "as_the_other_functionals_relaxed_it": {"rev-vdW-DF2": {"lattice_longer_by_percent": 1.3, "bond_from_its_Cl_to_Cu_ang": 2.48}, "vdW-DF2": {"lattice_longer_by_percent": 5.4, "binding": "No atom of it is within bonding distance of the surface, and it has no ordinary hydrogen bond.", "distance_from_its_Cl_to_Cu_ang": 3.68}}, "orbital_levels_from_the_vacuum_eV": {"about": "An empty level within 1.2 eV of the vacuum is left out.", "r²SCAN+rVV10": {"free_adsorbate": {"highest_filled": -8.0, "lowest_empty": -2.4}}}, "runs_below": "They are those on the slab with its adsorbate, and any that ran out of memory. The references' had like inputs, and are left out with their warnings. The first steps were stopped after six on purpose, which the DFT code can call a failure.", "run_times": ["relaxations with a learned potential, and not DFT (68 atoms): 13 s on one shared H100.", "search for poses with the learned potential PET-MAD-S 1.6.0 and D3 (68 atoms): 823 s on 16 vCPUs (AMD EPYC).", "r²SCAN+rVV10 first steps from several poses in the DFT code, 3 runs (68 atoms): 416 to 760 s each on 8 vCPUs (AMD EPYC).", "r²SCAN+rVV10 relaxation, 2 runs (68 atoms): 75 to 243 s each on 8 vCPUs (AMD EPYC).", "r²SCAN+rVV10 forces at displaced structures, for vibrations, in the DFT code, 2 runs (68 atoms): 2,416 to 2,824 s each on 8 vCPUs (AMD EPYC).", "r²SCAN+rVV10 single point, 5 runs (68 atoms): 272 to 673 s each on 16 vCPUs (AMD EPYC).", "rev-vdW-DF2 relaxation (68 atoms): 93 s on 8 vCPUs (AMD EPYC).", "rev-vdW-DF2 single point (68 atoms): 80 s on 16 vCPUs (AMD EPYC).", "vdW-DF2 relaxation (68 atoms): 534 s on 8 vCPUs (AMD EPYC).", "vdW-DF2 single point (68 atoms): 106 s on 16 vCPUs (AMD EPYC)."]}